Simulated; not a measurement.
{"formula": "Mg2Zn2In3", "space_group": "Cmmm", "property": "relaxed structure and formation energy", "method": {"name": "r²SCAN", "program": "dft", "known_error": "On alloys and other crystals with few anions or none in our tests, it missed measured formation enthalpies by 0.05 eV per atom and volumes by 1.5% on average. Its competing phases and elements may have used any of our builds. Put on one zero, their energies agreed within 0.13 meV per atom in nine of ten, but about one magnetic run in fifty ended in another state."}, "notes": ["DFT took every step of the relaxation. No distortion of lower symmetry was looked for, except any that an order of spins or orbitals brings, so the crystal may be unstable against one.", "The hull is built from a list of measured and predicted phases of these elements, in the same method. Most of those were relaxed by a learned potential and then loosely by DFT, which in a few left the potential's cell as it was.", "The states at the Fermi level are averaged over about 0.1 eV.", "A label such as In1 counts that element's sites, in the structure's order.", "The formation energy is relative to hcp Mg, hcp Zn and tetragonal In.", "Our list of phases has no other structure of this formula, so none was compared."], "structure": {"cell": {"a": 4.359, "b": 19.15, "c": 3.561}, "sites": [["Mg", "4i", 0, 0.1674, 0], ["Zn", "4j", 0, 0.2817, 0.5], ["In", "2a", 0, 0, 0], ["In", "4j", 0, 0.4211, 0.5]], "relaxed_in": "r²SCAN", "before_relaxation": {"source": "a calculated one from the Alexandria database", "space_group": "Cmmm", "cell": {"a": 4.409, "b": 21.421, "c": 3.238}, "sites": [["Mg", "4i", 0, 0.1676, 0], ["Zn", "4j", 0, 0.2815, 0.5], ["In", "2a", 0, 0, 0], ["In", "4j", 0, 0.4146, 0.5]]}}, "values": {"formation_energy_eV_per_atom": -0.056, "energy_above_hull_meV_per_atom": 63, "cohesive_energy_eV_per_atom": 1.99, "band_gap_eV": 0.0, "states_at_fermi_level_per_eV_per_atom": 0.35, "unenhanced_sommerfeld_coefficient_mJ_per_K2_per_mol_of_atoms": 0.81, "density_g_per_cm3": 5.85, "volume_Å3_per_atom": 21.24, "magnetic_order": "none", "dimensions_of_bonding": 3, "is_polar": false, "nearest_neighbours_Å": {"Zn–Zn": 2.5, "Zn–In": 2.67, "Mg–Zn": 2.82, "In–In": 3.02}, "neighbours": {"Mg": "6 Zn (2 at 2.82 and 4 at 2.98 Å), 5 In (1 at 3.21 and 4 at 3.29 Å) and 2 Mg at 3.56 Å", "Zn": "2 Zn at 2.50 Å, 1 In at 2.67 Å and 6 Mg (2 at 2.82 and 4 at 2.98 Å)", "In1": "10 In (8 at 3.19 and 2 at 3.56 Å) and 2 Mg at 3.21 Å [cuboctahedron]", "In2": "1 Zn at 2.67 Å, 5 In (1 at 3.02 and 4 at 3.19 Å) and 4 Mg at 3.29 Å"}, "lowest_mixture_of_other_formulas": [{"formula": "Mg2In5", "space_group": "P4/mbm", "share_of_atoms": 0.5, "formation_energy_eV_per_atom": -0.096, "structure_is_by_analogy": true}, {"formula": "MgZn2", "space_group": "P6_3/mmc", "share_of_atoms": 0.429, "formation_energy_eV_per_atom": -0.165, "structure_is_from": "the Materials Project"}, {"formula": "In", "share_of_atoms": 0.071}], "energy_above_that_mixture_meV_per_atom": 63}, "notes_on_the_results": {"notes": ["No moments survive from a start with parallel spins."]}, "run_times": {"relaxation_and_ground_state": ["The learned potential PET-MAD, first guess at the structure, which DFT may not use (7 atoms): 12 s on 4 vCPUs (AMD EPYC).", "r²SCAN single point, 8 runs (7 atoms): from 7 s (224 k-points, light settings) to 18 s (640 k-points) on 4 vCPUs (AMD EPYC), summing to 93 s.", "r²SCAN relaxation, 4 runs (7 atoms): from 7 s (252 k-points, 5 steps) to 32 s (624 k-points, 17 steps) on 16 vCPUs (AMD EPYC), summing to 80 s.", "r²SCAN relaxation (7 atoms, 96 k-points, 5 steps): 10 s on 4 vCPUs (AMD EPYC).", "r²SCAN single point with band energies (7 atoms, 280 k-points, bands at 262 k-points): 14 s on 16 vCPUs (AMD EPYC).", "Together these used 33 vCPU-minutes."]}}